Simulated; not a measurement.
{"formula": "Ca6ON2F3", "space_group": "C2/m", "property": "electronic permittivity and Born charges", "method": {"name": "HSE06 perturbation theory, with the ions held, on the structure from r²SCAN, in its magnetic order", "program": "dft", "known_error": "In our tests of HSE06 on 15 magnetic insulators, beside four in which it gave no value or didn't finish, the electronic permittivity was typically 6% from the measured one, and no crystal's mean error was much over 10%, except in two compounds of Eu, whose values were 20 and 51% too high."}, "notes": ["The indices and the reflectance, at normal incidence, hold well below the gap and above the vibrations, and the polarisability is by Clausius and Mossotti's relation. A single permittivity is a mean over directions, and the single index and the reflectance follow from the mean electronic permittivity. The principal indices are listed lowest first, and the birefringence is their spread.", "Tensors have x along a and y in the plane of a and b, and a Born tensor is that of the atom at its site's listed position, with a row for each direction of the field. An element's sites are numbered in the structure's order.", "The structure's stability wasn't tested in HSE06.", "The remaining notes are on the crystal's structure and ground state.", "r²SCAN can choose the wrong magnetic order, or give one to a crystal that really has none."], "caution": "Some of these results are doubtful; see the notes after them.", "values": {"electronic_permittivity": 4.49, "refractive_index": 2.12, "principal_refractive_indices": [2.001, 2.022, 2.318], "birefringence": 0.317, "reflectance_below_the_gap": 0.129, "electronic_polarisability_Å3_per_formula_unit": 24.2, "electronic_permittivity_tensor": [[4.91, 0, -0.65], [0, 4.09, 0], [-0.65, 0, 4.47]], "born_charges_e": [{"site": "Ca1", "mean": 1.84, "tensor": [[1.85, 0, -0.1], [0, 2.08, 0], [-0.08, 0, 1.6]]}, {"site": "Ca2", "mean": 2.32, "tensor": [[2.49, 0.15, -0.29], [-0.02, 2.16, -0.07], [-0.19, -0.23, 2.3]]}, {"site": "O", "mean": -2.66, "tensor": [[-2.53, 0, 1.36], [0, -2.37, 0], [0.03, 0, -3.08]]}, {"site": "N", "mean": -2.85, "tensor": [[-3.22, 0, 0.15], [0, -3.0, 0], [0.1, 0, -2.33]]}, {"site": "F1", "mean": -1.76, "tensor": [[-2.61, 0, -0.11], [0, -1.14, 0], [0.96, 0, -1.54]]}, {"site": "F2", "mean": -1.41, "tensor": [[-1.04, 0, -0.1], [0, -1.63, 0], [-0.12, 0, -1.55]]}]}, "structure": {"cell": {"a": 5.962, "b": 10.833, "c": 6.037, "beta": 105.02}, "sites": [["Ca", "4i", 0.2825, 0, 0.7852], ["Ca", "8j", 0.2236, 0.1674, 0.2253], ["O", "2a", 0, 0, 0], ["N", "4g", 0, 0.334, 0], ["F", "2d", 0, 0.5, 0.5], ["F", "4h", 0, 0.2244, 0.5]], "relaxed_in": "r²SCAN", "starting_structure": "a calculated one from the Alexandria database"}, "ground_state": {"method": "r²SCAN", "program": "dft", "energy_above_hull_meV_per_atom": 79, "magnetic_order": "ferromagnetic", "kind_of_order_is_decided_in_this_method": false}, "notes_on_the_results": {"notes": ["Those differ slightly, which adds to the error of any difference between the runs, and can by itself fail a check.", "The field's first k-mesh was too coarse, so HSE06's response is from a finer one.", "Where the gap without exact exchange is narrow or closed, as it is here, HSE06's electronic permittivity can be far off.", "The remaining notes are on the crystal's structure and ground state.", "The magnetic order is undecided, since a rougher run with opposed spins, which are slight within the atomic spheres, ended near or below parallel spins and wasn't followed up.", "In r²SCAN, a gap as narrow as this crystal's is often half the real one, or less."]}, "run_times": {"this_property": ["HSE06 single point (12 atoms, 45 k-points, spin-polarised): 15 s on 16 vCPUs (AMD EPYC).", "HSE06 DFPT permittivity and Born charges with their ground state (12 atoms, 45 k-points, spin-polarised): 17 min on 32 vCPUs (Intel Xeon).", "PBEsol single point (12 atoms, 60 k-points, spin-polarised): 13 s on 4 vCPUs (Intel Xeon).", "PBEsol single point (12 atoms, 525 k-points, spin-polarised): 26 s on 16 vCPUs (Intel Xeon).", "PBEsol single point with band energies, 3 runs (12 atoms, 525 k-points, spin-polarised): from 22 s (bands at 27 k-points) to 26 s (bands at 16 k-points) on 16 vCPUs (Intel Xeon), summing to 74 s.", "HSE06 DFPT permittivity and Born charges with their ground state (12 atoms, 192 k-points, further k-points of its own for the field's response, spin-polarised): 25 min on 32 vCPUs (Intel Xeon).", "Together these used 23 vCPU-hours."]}}